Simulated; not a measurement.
{"formula": "NaAl(AsO4)F", "space_group": "C2/c", "property": "band gap under pressure", "method": {"name": "r²SCAN, from cells of slightly less and more volume with the shape and atoms relaxed, at 0 K", "program": "dft", "known_error": "In our tests of r²SCAN on nine mostly stiff crystals without moments, the gap's dE/d ln V was on average 1.0 eV from the measured one and its dE/dP 7 meV per GPa, though a soft crystal's error per GPa can be many times that."}, "notes": ["The remaining notes are on the crystal's structure and ground state.", "The gap in r²SCAN is typically 20 to 30% too narrow, by our tests."], "structure": {"cell": {"a": 6.575, "b": 8.5, "c": 7.009, "beta": 115.5}, "sites": [["Na", "4e", 0, 0.3288, 0.25], ["Al", "4a", 0, 0, 0], ["As", "4e", 0, 0.6857, 0.25], ["O", "8f", 0.1025, 0.2028, 0.6115], ["O", "8f", 0.1994, 0.4361, 0.9157], ["F", "4e", 0, 0.066, 0.25]], "relaxed_in": "r²SCAN", "starting_structure": "a measured one from the Crystallography Open Database"}, "values": {"gap_slope_with_pressure_meV_per_GPa": 60.2, "gap_slope_with_log_volume_eV": -6.17, "least_direct_gap_slope_with_log_volume_eV": -6.17, "hydrostatic_bulk_modulus_GPa": 102}, "ground_state": {"method": "r²SCAN", "program": "dft", "energy_above_hull_meV_per_atom": 0, "band_gap_eV": 4.76, "magnetic_order": "none"}, "notes_on_the_results": {"notes": ["With 2% less and more volume (steps of 0.02 in ln V), and the shape and atoms relaxed, the pressure changes by +2.13 and −1.96 GPa, which is a bulk modulus of 102 GPa. Each 1% of volume changes a by 0.48%, b by 0.20% and c by 0.42%, and the angles too.", "The r²SCAN gap changes by +122 meV when squeezed and by −124 meV when stretched, so dE/d ln V is −6.17 eV and dE/dP is 60.2 meV per GPa.", "The gap stays direct, so the least direct gap has nearly the same slope."]}, "run_times": {"this_property": ["r²SCAN relaxation in a fixed cell, 7 runs (16 atoms, 245 k-points): from 12 s (2 steps) to 24 s (6 steps) on 16 vCPUs (AMD EPYC), summing to 2.0 min.", "r²SCAN single point with band energies, 3 runs (16 atoms, 63 k-points, bands at 55 k-points): 18 to 19 s each on 4 vCPUs (AMD EPYC), summing to 55 s.", "Together these used 36 vCPU-minutes."]}}